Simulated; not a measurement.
{"formula": "C23H38N2O", "space_group": "C2", "property": "electric field gradients and quadrupole couplings", "method": {"name": "r²SCAN+rVV10", "program": "dft", "known_error": "In our tests on 74 crystals, 83 quadrupole couplings of various elements lay typically 10% from the measured ones, and within 25% four times in five, though small ones can be far off."}, "notes": ["The gradients are for atoms at rest. Vzz is the tensor's principal value of largest size. A coupling is the size of eQVzz/h, for the isotope's tabulated quadrupole moment Q (Stone, IAEA, INDC(NDS)-0833, 2021). A site's number counts its element's sites in the structure's order.", "Our tests had no ²H, and no ¹⁴N in a molecule. Where water or a CH₃, NH₃ or NH₄ group turns, a measured coupling is an average, and can be far smaller.", "The remaining notes are on the crystal's structure and ground state.", "In a crystal of molecules, the gap in r²SCAN+rVV10 was typically 35 to 45% narrower than by G₀W₀ in our tests."], "caution": "Some of these results are doubtful; see the notes after them.", "structure": {"cell": {"a": 13.383, "b": 6.297, "c": 13.755, "beta": 120.89}, "sites": [["C", "2a", 0, 0, 0], ["C", "4c", 0.0035, 0.3492, 0.9462], ["C", "4c", 0.0159, 0.0343, 0.1841], ["C", "4c", 0.0352, 0.9815, 0.6793], ["C", "4c", 0.0514, 0.3398, 0.7404], ["C", "4c", 0.0551, 0.3136, 0.3812], ["C", "4c", 0.077, 0.1109, 0.789], ["C", "4c", 0.0875, 0.0792, 0.3842], ["C", "4c", 0.133, 0.0376, 0.302], ["C", "4c", 0.1896, 0.8186, 0.3236], ["C", "4c", 0.1998, 0.069, 0.8851], ["C", "4c", 0.2208, 0.2009, 0.3095], ["H", "4c", 0.0043, 0.8675, 0.8408], ["H", "4c", 0.0376, 0.8102, 0.6935], ["H", "4c", 0.0299, 0.342, 0.4441], ["H", "4c", 0.0348, 0.4514, 0.791], ["H", "4c", 0.0609, 0.456, 0.1172], ["H", "4c", 0.0852, 0.0166, 0.6385], ["H", "4c", 0.0896, 0.4009, 0.9649], ["H", "4c", 0.1265, 0.422, 0.401], ["H", "4c", 0.127, 0.3995, 0.7384], ["H", "4c", 0.1343, 0.6978, 0.3292], ["H", "4c", 0.1466, 0.0183, 0.4695], ["H", "4c", 0.1873, 0.3628, 0.2921], ["H", "4c", 0.2024, 0.7747, 0.2539], ["H", "4c", 0.2129, 0.8982, 0.9014], ["H", "4c", 0.2168, 0.1451, 0.9636], ["H", "4c", 0.201, 0.6988, 0.6059], ["H", "4c", 0.2473, 0.1631, 0.2484], ["H", "4c", 0.2654, 0.127, 0.8669], ["H", "4c", 0.2741, 0.8156, 0.4022], ["O", "2a", 0, 0.8048, 0], ["N", "4c", 0.0178, 0.1274, 0.0889]], "relaxed_in": "r²SCAN+rVV10", "starting_structure": "a measured one from the Crystallography Open Database"}, "values": {"sites": {"C1": {"Vzz_1e21_V_per_m2": 2.53, "asymmetry": 0.46}, "C2": {"Vzz_1e21_V_per_m2": 2.77, "asymmetry": 0.29}, "C3": {"Vzz_1e21_V_per_m2": 2.76, "asymmetry": 0.41}, "C4": {"Vzz_1e21_V_per_m2": -0.36, "asymmetry": 0.34}, "C5": {"Vzz_1e21_V_per_m2": -0.66, "asymmetry": 0.76}, "C6": {"Vzz_1e21_V_per_m2": -0.56, "asymmetry": 0.99}, "C7": {"Vzz_1e21_V_per_m2": 0.24, "asymmetry": 0.66}, "C8": {"Vzz_1e21_V_per_m2": -0.32, "asymmetry": 0.91}, "C9": {"Vzz_1e21_V_per_m2": 0.162, "asymmetry": 0.4}, "C10": {"Vzz_1e21_V_per_m2": 0.34, "asymmetry": 0.31}, "C11": {"Vzz_1e21_V_per_m2": 0.34, "asymmetry": 0.56}, "C12": {"Vzz_1e21_V_per_m2": 0.36, "asymmetry": 0.56}, "H1": {"Vzz_1e21_V_per_m2": 2.56, "asymmetry": 0.05, "isotope": "2H", "quadrupole_coupling_size_MHz": 0.177, "highest_NQR_line_MHz": 0.135}, "H2": {"Vzz_1e21_V_per_m2": 2.77, "asymmetry": 0.02, "isotope": "2H", "quadrupole_coupling_size_MHz": 0.192, "highest_NQR_line_MHz": 0.145}, "H3": {"Vzz_1e21_V_per_m2": 2.8, "asymmetry": 0.01, "isotope": "2H", "quadrupole_coupling_size_MHz": 0.193, "highest_NQR_line_MHz": 0.145}, "H4": {"Vzz_1e21_V_per_m2": 2.83, "asymmetry": 0.01, "isotope": "2H", "quadrupole_coupling_size_MHz": 0.195, "highest_NQR_line_MHz": 0.147}, "H5": {"Vzz_1e21_V_per_m2": 2.78, "asymmetry": 0.01, "isotope": "2H", "quadrupole_coupling_size_MHz": 0.192, "highest_NQR_line_MHz": 0.145}, "H6": {"Vzz_1e21_V_per_m2": 2.76, "asymmetry": 0.02, "isotope": "2H", "quadrupole_coupling_size_MHz": 0.191, "highest_NQR_line_MHz": 0.144}, "H7": {"Vzz_1e21_V_per_m2": 2.69, "asymmetry": 0.03, "isotope": "2H", "quadrupole_coupling_size_MHz": 0.186, "highest_NQR_line_MHz": 0.141}, "H8": {"Vzz_1e21_V_per_m2": 2.82, "asymmetry": 0.01, "isotope": "2H", "quadrupole_coupling_size_MHz": 0.195, "highest_NQR_line_MHz": 0.147}, "H9": {"Vzz_1e21_V_per_m2": 2.78, "asymmetry": 0.01, "isotope": "2H", "quadrupole_coupling_size_MHz": 0.192, "highest_NQR_line_MHz": 0.145}, "H10": {"Vzz_1e21_V_per_m2": 2.82, "asymmetry": 0.03, "isotope": "2H", "quadrupole_coupling_size_MHz": 0.195, "highest_NQR_line_MHz": 0.148}, "H11": {"Vzz_1e21_V_per_m2": 2.77, "asymmetry": 0.02, "isotope": "2H", "quadrupole_coupling_size_MHz": 0.192, "highest_NQR_line_MHz": 0.144}, "H12": {"Vzz_1e21_V_per_m2": 2.84, "asymmetry": 0.02, "isotope": "2H", "quadrupole_coupling_size_MHz": 0.196, "highest_NQR_line_MHz": 0.148}, "H13": {"Vzz_1e21_V_per_m2": 2.8, "asymmetry": 0.02, "isotope": "2H", "quadrupole_coupling_size_MHz": 0.193, "highest_NQR_line_MHz": 0.146}, "H14": {"Vzz_1e21_V_per_m2": 2.8, "asymmetry": 0.04, "isotope": "2H", "quadrupole_coupling_size_MHz": 0.194, "highest_NQR_line_MHz": 0.147}, "H15": {"Vzz_1e21_V_per_m2": 2.82, "asymmetry": 0.03, "isotope": "2H", "quadrupole_coupling_size_MHz": 0.195, "highest_NQR_line_MHz": 0.147}, "H16": {"Vzz_1e21_V_per_m2": 2.78, "asymmetry": 0.02, "isotope": "2H", "quadrupole_coupling_size_MHz": 0.192, "highest_NQR_line_MHz": 0.145}, "H17": {"Vzz_1e21_V_per_m2": 2.81, "asymmetry": 0.02, "isotope": "2H", "quadrupole_coupling_size_MHz": 0.194, "highest_NQR_line_MHz": 0.147}, "H18": {"Vzz_1e21_V_per_m2": 2.8, "asymmetry": 0.03, "isotope": "2H", "quadrupole_coupling_size_MHz": 0.194, "highest_NQR_line_MHz": 0.147}, "H19": {"Vzz_1e21_V_per_m2": 2.81, "asymmetry": 0.03, "isotope": "2H", "quadrupole_coupling_size_MHz": 0.194, "highest_NQR_line_MHz": 0.147}, "O": {"Vzz_1e21_V_per_m2": -12.2, "asymmetry": 0.7, "isotope": "17O", "quadrupole_coupling_size_MHz": 7.55, "highest_NQR_line_MHz": 2.1}, "N": {"Vzz_1e21_V_per_m2": -10.4, "asymmetry": 0.05, "Vzz_axis": "at 84° to its shortest bond (to C)", "isotope": "14N", "quadrupole_coupling_size_MHz": 5.13, "highest_NQR_line_MHz": 3.91}}}, "ground_state": {"method": "r²SCAN+rVV10", "program": "dft", "energy_above_hull_meV_per_atom": 92, "magnetic_order": "none"}, "notes_on_the_results": {"notes": ["Among the atoms of N, Vzz lies along 2 different directions.", "By Löwdin's projections, N's p orbital along the axis of Vzz holds 1.65 electrons, and the two across it 1.17 each on average. These counts move charge from anions to cations, so they compare only between sites with like neighbours, and to about 0.03 electron. In our tests such counts followed large changes of a gradient, but not always those of about 10%.", "Where the asymmetry is near 1, Vzz's sign and axis say little.", "The remaining notes are on the crystal's structure and ground state.", "Its volume ends 5% smaller than in the measured structure from which it began. The calculation leaves out thermal and zero-point expansion."]}, "run_times": {"this_property": ["r²SCAN+rVV10 single point with electric field gradients (64 atoms, 100 k-points): 25 s on 16 vCPUs (Intel Xeon).", "r²SCAN+rVV10 single point (64 atoms, 100 k-points): 47 s on 16 vCPUs (AMD EPYC).", "Together these used 19 vCPU-minutes."]}}